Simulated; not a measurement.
{"material": "Cr on CdZnTe₂(001)", "family": "semiconductors under one contact", "design": {"semiconductor": "CdZnTe2", "face": "(001)", "contact": "Cr"}, "name": "Cr on CdZnTe₂(001)", "semiconductor": "CdZnTe2", "semiconductor_face": "(001)", "contact": "Cr", "contact_structure": "bcc", "contact_space_group": "Im-3m", "spin": "none, so any magnetic order is left out", "terminating_element": null, "segregated_element": null, "method": "Periodic cells of alternating semiconductor and contact, each with two interfaces and its own orientation of the contact, which takes the strain. The learned potential PET-MAD chose each cell's endings and arrangement. Our DFT code then relaxed all but the semiconductor's middle in r²SCAN (PAW, 480 eV). A barrier joins r²SCAN's Fermi level to the bulk's HSE06 band edges through the electrostatic potential in that middle, with spin–orbit coupling in the valence edge. It and the interface energy are means of the cell's two interfaces. The interface energy is against the bulk semiconductor and the strained contact, whose strain energy is the learned potential's, at the chemical potentials given, which are in the middle of any range that is left free, and against the pure element for any added atoms. That with no reservoir has each cell at the potentials that favour it least, of those that the two crystals allow with the difference between the two mixed elements held as given. A relaxation has settled once its forces are under 0.12 eV/Å and the next step promises under 0.03 eV, or once they are under 0.35 eV/Å and two steps have gained under 0.03 eV.", "check_against_measurements": {"summary": "The calculated electron barriers were compared with 84 published values, for cleanly laid metals and a few silicides on 16 semiconductors, and their difference between two semiconductors under one contact was 0.42 eV off (root mean square), or 0.38 eV without two partly finished cases. Diamond, SiC, GaN and ZnO were then set aside, as their barriers had been 0.6 to 1.2 eV off in separate checks of changing the contact, and on the other eleven it was 0.30 eV off, against 0.58 eV for predicting none, with barriers that were 0.16 eV too low on average, and nearly 0.4 eV on ZnS, ZnTe and CdTe. The difference between two contacts on one III–V crystal was worse than predicting none, and so was that between two nitrides or other such compounds on Si or Ge. On Ge, counting a later comparison, six of the seven contacts that were calculated under 0.35 eV measure 0.49 to 0.60. The ordered alloys, InAs, GaSb, AlSb, AlP, BP, BAs, BeTe, CdSe, the polar faces of CdS, compound contacts on any of these but Si and Ge, hole barriers, interface energies and the effect of changing the face are unchecked.", "properties": {"electron barrier": {"bar": "missed, with an error in a change of 0.42 eV, against a bar of 0.40 and 1.50 for predicting no change, once two partly finished cases are counted", "least_change_taken_as_resolved": "0.45 eV"}}, "failed": {"a barrier's change between two contacts on one III–V crystal": "an error in a change of 0.22 eV, against a bar of 0.40 and 0.17 for predicting no change", "a barrier's change between two nitrides or other such compounds on Si or Ge": "an error in a change of 0.36 eV, against a bar of 0.40 and 0.26 for predicting no change"}}, "notes": ["with one cell, the barrier is that of the arrangement found, and another search could give a different one", "every interface is clean and at 0 K; the search lets the outer 3 to 4 Å of each crystal mix, which for a reactive metal can take up most or all of the contact, as that may be only 11 Å thick", "the search is short and can miss the lowest arrangement, and the barriers have no image lowering or band bending", "the k-mesh is shifted to leave out the zone's centre, so states at a band's very edge aren't sampled; a negative barrier means that the Fermi level lies in the band, and its size is rough", "VASP supplied the band edges' small steps from the k-mesh to the true extrema, and the spin–orbit shift", "the two mixed elements' chemical potentials differ as the energies of formation of CdTe and ZnTe do, or as nearly as the contact allows", "CdZnTe₂ is an ordered crystal, which stands for the alloy with equal parts", "a parent compound's calculated gap is 0.2 to 0.4 eV too narrow, so this crystal's is probably narrower than the real alloy's"], "caution": "Some of these results are doubtful; see the notes after them.", "electron_barrier_eV": 0.62, "hole_barrier_eV": 0.85, "hse06_band_gap_eV": 1.48, "interface_energy_J_per_m2": 2.1, "interface_energy_with_no_reservoir_J_per_m2": 2.54, "values_are": "means over the cells", "cells_without_a_result": 0, "barrier_standard_error_eV": 0.14, "barrier_standard_error_is": "from the 0.14 eV by which such a contact's cells usually scatter", "chemical_potentials_against_the_elements_eV": {"Cd": -0.56, "Zn": -0.56, "Te": -0.56, "Cr": 0.0}, "cells": [{"contact_face": "(100)", "contact_strains_percent": [-0.1, -0.1], "area_angstrom2": 39.9, "formula": "Cd8Cr40Te20Zn8", "electron_barrier_eV": 0.62, "hole_barrier_eV": 0.85, "interface_energy_J_per_m2": 2.1, "k_mesh": [4, 4, 1], "largest_force_eV_per_angstrom": 0.071, "relaxation_settled": true, "thickest_mixed_layer_angstrom": 0.0, "contact_atoms": 40, "contact_atoms_over_3.6_angstrom_from_the_semiconductors": 20, "structure_from_the_learned_potential": {"lattice_angstrom": [[4.468, 4.468, 0.0], [-4.468, 4.468, 0.0], [-2.885, 0.835, 39.46]], "species": ["Cr", "Cr", "Cr", "Cr", "Cr", "Cr", "Cr", "Cr", "Cr", "Cr", "Cr", "Cr", "Cr", "Te", "Te", "Te", "Te", "Cd", "Cd", "Te", "Te", "Zn", "Zn", "Te", "Te", "Cd", "Cd", "Te", "Te", "Zn", "Zn", "Te", "Te", "Cd", "Cd", "Te", "Te", "Zn", "Zn", "Te", "Te", "Cd", "Cd", "Te", "Te", "Zn", "Te", "Te", "Zn", "Cr", "Cr", "Cr", "Cr", "Cr", "Cr", "Cr", "Cr", "Cr", "Cr", "Cr", "Cr", "Cr", "Cr", "Cr", "Cr", "Cr", "Cr", "Cr", "Cr", "Cr", "Cr", "Cr", "Cr", "Cr", "Cr", "Cr"], "cartesian_positions_angstrom": [[-0.527, 2.757, -18.024], [3.052, 4.554, -18.024], [-3.189, 3.667, -18.023], [0.388, 5.456, -18.014], [-2.305, 6.349, -17.986], [2.162, 6.346, -16.641], [0.429, 0.92, -16.555], [-0.582, 7.302, -16.55], [-1.39, 4.577, -16.522], [1.24, 3.677, -16.492], [2.972, 4.488, -15.281], [-3.158, 3.721, -15.284], [-2.273, 6.226, -15.177], [-0.504, 2.535, -14.705], [0.401, 5.726, -14.658], [-2.634, 4.634, -12.817], [2.761, 4.318, -12.637], [2.255, 6.707, -11.182], [2.171, 2.237, -10.886], [0.052, 6.675, -9.336], [-0.082, 2.262, -9.27], [-0.001, -0.02, -7.849], [0.006, 4.489, -7.816], [2.234, 4.468, -6.376], [-2.234, 4.468, -6.376], [2.234, 2.234, -4.653], [2.234, 6.702, -4.653], [0.0, 6.702, -2.929], [0.0, 2.234, -2.929], [0.0, 0.0, -1.464], [0.0, 4.468, -1.464], [2.234, 4.468, 0.0], [-2.234, 4.468, 0.0], [2.234, 2.234, 1.724], [2.234, 6.702, 1.724], [0.0, 6.702, 3.447], [0.0, 2.234, 3.447], [0.0, 0.0, 4.912], [0.0, 4.468, 4.912], [2.234, 4.468, 6.376], [-2.234, 4.468, 6.376], [2.336, 2.249, 8.143], [2.154, 6.708, 8.046], [-0.058, 2.003, 9.667], [0.12, 6.717, 10.039], [-0.064, 4.227, 10.857], [2.819, 4.749, 12.47], [-2.536, 6.08, 12.522], [-3.359, 3.444, 12.758], [0.141, 5.467, 13.015], [-0.641, 2.772, 13.02], [1.081, 3.628, 14.297], [-1.526, 4.45, 14.34], [-0.813, 7.228, 14.346], [1.942, 6.304, 14.424], [0.168, 0.946, 14.442], [-3.413, 3.6, 15.748], [-2.508, 6.287, 15.764], [2.856, 4.517, 15.787], [0.17, 5.396, 15.776], [-0.708, 2.705, 15.797], [-1.613, 4.501, 17.194], [1.958, 6.288, 17.214], [1.065, 3.601, 17.184], [0.17, 0.923, 17.224], [-0.717, 7.18, 17.186], [-2.51, 6.283, 18.613], [-3.401, 3.607, 18.609], [0.17, 5.396, 18.614], [-0.72, 2.711, 18.623], [2.857, 4.495, 18.619], [1.06, 3.606, 20.054], [0.174, 0.918, 20.072], [-0.722, 7.178, 20.036], [-1.615, 4.504, 20.067], [1.963, 6.288, 20.062]]}, "structure_relaxed_in_r2scan": {"lattice_angstrom": [[4.468, 4.468, 0.0], [-4.468, 4.468, 0.0], [-2.898, 0.837, 39.436]], "species": ["Cr", "Cr", "Cr", "Cr", "Cr", "Cr", "Cr", "Cr", "Cr", "Cr", "Cr", "Cr", "Cr", "Te", "Te", "Te", "Te", "Cd", "Cd", "Te", "Te", "Zn", "Zn", "Te", "Te", "Cd", "Cd", "Te", "Te", "Zn", "Zn", "Te", "Te", "Cd", "Cd", "Te", "Te", "Zn", "Zn", "Te", "Te", "Cd", "Cd", "Te", "Te", "Zn", "Te", "Te", "Zn", "Cr", "Cr", "Cr", "Cr", "Cr", "Cr", "Cr", "Cr", "Cr", "Cr", "Cr", "Cr", "Cr", "Cr", "Cr", "Cr", "Cr", "Cr", "Cr", "Cr", "Cr", "Cr", "Cr", "Cr", "Cr", "Cr", "Cr"], "cartesian_positions_angstrom": [[-0.525, 2.763, -18.022], [3.051, 4.553, -18.059], [-3.187, 3.67, -18.063], [0.391, 5.459, -18.002], [-2.297, 6.349, -18.023], [2.167, 6.354, -16.643], [0.433, 0.917, -16.554], [-0.571, 7.311, -16.556], [-1.379, 4.589, -16.52], [1.268, 3.677, -16.515], [2.997, 4.51, -15.276], [-3.194, 3.726, -15.29], [-2.246, 6.225, -15.208], [-0.482, 2.561, -14.776], [0.39, 5.716, -14.712], [-2.674, 4.578, -12.8], [2.689, 4.334, -12.614], [2.252, 6.715, -11.16], [2.151, 2.21, -10.893], [0.033, 6.665, -9.328], [-0.086, 2.254, -9.257], [-0.004, -0.032, -7.852], [0.006, 4.485, -7.814], [2.234, 4.468, -6.376], [-2.234, 4.468, -6.376], [2.234, 2.234, -4.653], [2.234, 6.702, -4.653], [0.0, 6.702, -2.929], [0.0, 2.234, -2.929], [0.0, 0.0, -1.464], [0.0, 4.468, -1.464], [2.234, 4.468, 0.0], [-2.234, 4.468, 0.0], [2.234, 2.234, 1.724], [2.234, 6.702, 1.724], [0.0, 6.702, 3.447], [0.0, 2.234, 3.447], [0.0, 0.0, 4.912], [0.0, 4.468, 4.912], [2.234, 4.468, 6.376], [-2.234, 4.468, 6.376], [2.351, 2.253, 8.157], [2.177, 6.702, 8.063], [-0.032, 2.002, 9.665], [0.137, 6.734, 10.029], [-0.122, 4.238, 10.852], [2.831, 4.75, 12.512], [-2.53, 6.088, 12.572], [-3.376, 3.42, 12.734], [0.142, 5.461, 13.034], [-0.685, 2.772, 13.025], [1.059, 3.632, 14.28], [-1.539, 4.451, 14.346], [-0.813, 7.232, 14.376], [1.934, 6.323, 14.428], [0.164, 0.947, 14.448], [-3.426, 3.606, 15.746], [-2.511, 6.299, 15.768], [2.842, 4.53, 15.762], [0.156, 5.39, 15.785], [-0.713, 2.71, 15.807], [-1.625, 4.508, 17.193], [1.95, 6.299, 17.208], [1.052, 3.604, 17.176], [0.162, 0.935, 17.234], [-0.732, 7.18, 17.21], [-2.518, 6.292, 18.595], [-3.413, 3.601, 18.586], [0.152, 5.393, 18.584], [-0.721, 2.717, 18.598], [2.849, 4.521, 18.577], [1.056, 3.61, 20.027], [0.161, 0.925, 20.049], [-0.732, 7.192, 20.022], [-1.62, 4.514, 20.037], [1.953, 6.302, 20.038]]}}], "notes_on_the_results": {"notes": ["in cell 1 the two interfaces together are rich in the semiconductor's anions, as the search could choose among a face's endings and add atoms; a real contact with fewer to draw on could have another barrier", "the search could add or remove atoms at the chemical potentials given, as if from a reservoir, and the interface energy includes what that gained; had the two crystals been their only source, with pure elements left over or the alloy's proportions shifted, the same cells would give 2.54 J/m², or less if those elements reacted in turn", "along (001) this ordered alloy is a stack of pure planes, and the search tried only three of each face's four endings, so which parent compound's layer meets the contact, and a surplus of up to a plane, may come from that limit or from only a slight preference"]}, "run_times": ["structure search with the learned potential PET-MAD (76 atoms): 433 s on 16 vCPUs (Intel Xeon).", "r²SCAN relaxation in our DFT code (76 atoms): 237 s on 16 vCPUs (AMD EPYC).", "r²SCAN single point in our DFT code (76 atoms): 385 s on 16 vCPUs (Intel Xeon)."]}